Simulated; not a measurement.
{"material": "amorphous Nb₀.₈Si₀.₂O₂.₀₆N₀.₂₃ on GaN", "family": "amorphous insulators on GaN and silicon carbide", "design": {"channel": "GaN", "host": "Nb", "guest": "Si", "share": 0.2, "nitrogen": 0.1}, "what": "one periodic stack of amorphous Nb₀.₈Si₀.₂O₂.₀₆N₀.₂₃ and GaN(0001), with two interfaces", "formula": "Ga120Nb27H18N129O77Si7", "method": "Quenched from the melt with the learned potential PET-MAD, and partly relaxed in r²SCAN with the channel's inner planes held. The barriers use this stack's line-up, HSE06 edges for the channel, and dielectric-dependent PBE0 edges for the vibrating glass. The channel is two mirrored halves, whose backs are capped with hydrogen and face each other across a gap.", "check_against_measurements": {"summary": "Barriers for holes were compared with 18 photoemission values from three groups, mostly of simple oxides on GaN. A change of insulator within one group's values was 0.63 eV off, against 1.03 eV for predicting no change, but among the metal oxides alone it was hardly better than predicting no change. Barriers for electrons failed the same check (1.6 eV off, no better than no change), and oxynitrides, the interface's own dipole and the other properties are unchecked.", "properties": {"barrier for holes": {"bar": "missed, with an error in a change of 0.63 eV, where 0.5 was allowed and predicting no change gives 1.03", "least_change_taken_as_resolved": "0.65 eV"}}, "failed": {"barrier for electrons": "an error in a change of 1.63 eV, against a bar of 0.50 and 1.60 for predicting no change"}}, "known_limit": "Against 12 measured cases on GaN and SiC, ten of this method's conduction edges were within about 0.8 eV, as often high as low. MgO's was about 3 eV too low, and that of an oxide of Al and Ti 1.5 eV too high. So a change in the barrier for electrons between insulators was no better than predicting none.", "caveats": ["By our own rule, a cell is partly crystallised if its cations' strongest Bragg peak is over half a perfect crystal's. Glassy ones have 0.15 to 0.4 of it, and some lie between.", "The hybrid's gaps of these glasses can miss those of real films by about 2 eV either way. Silica's is 9.9 eV against a measured 8.9 (Afanas'ev and Stesmans, 2000), and MgO's barriers on GaN are 2.3 eV for holes and 0.1 for electrons, against a measured 1.2 and 2.8 (Supardan and colleagues, 2019)."], "quench_ps": 13.8, "partly_crystallised": false, "strongest_bragg_peak_of_the_cations": 0.36, "barriers_ev": {"electrons": 0.719, "holes": 0.964}, "r2scan_gap_at_one_k_point_ev": 2.177, "largest_force_left_ev_angstrom": 0.177, "structure_from_learned_potential": {"lattice_angstrom": [[9.567, 5.524, 0.0], [-9.567, 5.524, 0.0], [0.0, 0.0, 52.596]], "sites_fractional": [["Ga", 0.9974, 0.5021, 0.5282], ["Ga", 0.1696, 0.8317, 0.5329], ["Ga", 0.0024, 0.003, 0.5335], ["Ga", 0.1668, 0.334, 0.5323], ["Ga", 0.3317, 0.6672, 0.5348], ["Ga", 0.3226, 0.1536, 0.535], ["Ga", 0.5072, 0.4987, 0.5347], ["Ga", 0.664, 0.8359, 0.5324], ["Ga", 0.4987, 0.0082, 0.5344], ["Ga", 0.67, 0.332, 0.5346], ["Ga", 0.8361, 0.6712, 0.535], ["Ga", 0.8339, 0.1678, 0.5305], ["N", 0.1692, 0.6662, 0.52], ["N", 0.3328, 0.9985, 0.5202], ["N", 0.1658, 0.1692, 0.5212], ["N", 0.339, 0.5019, 0.5228], ["N", 0.4953, 0.8362, 0.5227], ["N", 0.4959, 0.3244, 0.5233], ["N", 0.669, 0.6707, 0.5218], ["N", 0.8332, 0.0, 0.5205], ["N", 0.6682, 0.1689, 0.5206], ["N", 0.8287, 0.5029, 0.5208], ["N", 0.0025, 0.8362, 0.5219], ["N", 0.0008, 0.3338, 0.5198], ["Ga", 0.1686, 0.6681, 0.4834], ["Ga", 0.3336, 0.0003, 0.484], ["Ga", 0.1669, 0.1666, 0.4841], ["Ga", 0.335, 0.5009, 0.4848], ["Ga", 0.4987, 0.8341, 0.4847], ["Ga", 0.4988, 0.3311, 0.4852], ["Ga", 0.6673, 0.6671, 0.4845], ["Ga", 0.8336, 0.9996, 0.4837], ["Ga", 0.666, 0.167, 0.4838], ["Ga", 0.8311, 0.5004, 0.4838], ["Ga", 0.0003, 0.8336, 0.4846], ["Ga", 0.0004, 0.3327, 0.483], ["N", 0.0, 0.5, 0.4719], ["N", 0.1667, 0.8333, 0.4719], ["N", 0.0, 0.0, 0.4719], ["N", 0.1667, 0.3333, 0.4719], ["N", 0.3333, 0.6667, 0.4719], ["N", 0.3333, 0.1667, 0.4719], ["N", 0.5, 0.5, 0.4719], ["N", 0.6667, 0.8333, 0.4719], ["N", 0.5, 0.0, 0.4719], ["N", 0.6667, 0.3333, 0.4719], ["N", 0.8333, 0.6667, 0.4719], ["N", 0.8333, 0.1667, 0.4719], ["Ga", 0.0, 0.5, 0.4347], ["Ga", 0.1667, 0.8333, 0.4347], ["Ga", 0.0, 0.0, 0.4347], ["Ga", 0.1667, 0.3333, 0.4347], ["Ga", 0.3333, 0.6667, 0.4347], ["Ga", 0.3333, 0.1667, 0.4347], ["Ga", 0.5, 0.5, 0.4347], ["Ga", 0.6667, 0.8333, 0.4347], ["Ga", 0.5, 0.0, 0.4347], ["Ga", 0.6667, 0.3333, 0.4347], ["Ga", 0.8333, 0.6667, 0.4347], ["Ga", 0.8333, 0.1667, 0.4347], ["N", 0.1667, 0.6667, 0.4225], ["N", 0.3333, 1.0, 0.4225], ["N", 0.1667, 0.1667, 0.4225], ["N", 0.3333, 0.5, 0.4225], ["N", 0.5, 0.8333, 0.4225], ["N", 0.5, 0.3333, 0.4225], ["N", 0.6667, 0.6667, 0.4225], ["N", 0.8333, 1.0, 0.4225], ["N", 0.6667, 0.1667, 0.4225], ["N", 0.8333, 0.5, 0.4225], ["N", 0.0, 0.8333, 0.4225], ["N", 1.0, 0.3333, 0.4225], ["Ga", 0.1667, 0.6667, 0.3853], ["Ga", 0.3333, 1.0, 0.3853], ["Ga", 0.1667, 0.1667, 0.3853], ["Ga", 0.3333, 0.5, 0.3853], ["Ga", 0.5, 0.8333, 0.3853], ["Ga", 0.5, 0.3333, 0.3853], ["Ga", 0.6667, 0.6667, 0.3853], ["Ga", 0.8333, 1.0, 0.3853], ["Ga", 0.6667, 0.1667, 0.3853], ["Ga", 0.8333, 0.5, 0.3853], ["Ga", 0.0, 0.8333, 0.3853], ["Ga", 1.0, 0.3333, 0.3853], ["N", 0.0, 0.5, 0.3731], ["N", 0.1667, 0.8333, 0.3731], ["N", 0.0, 0.0, 0.3731], ["N", 0.1667, 0.3333, 0.3731], ["N", 0.3333, 0.6667, 0.3731], ["N", 0.3333, 0.1667, 0.3731], ["N", 0.5, 0.5, 0.3731], ["N", 0.6667, 0.8333, 0.3731], ["N", 0.5, 0.0, 0.3731], ["N", 0.6667, 0.3333, 0.3731], ["N", 0.8333, 0.6667, 0.3731], ["N", 0.8333, 0.1667, 0.3731], ["Ga", 0.0, 0.5, 0.3359], ["Ga", 0.1667, 0.8333, 0.3359], ["Ga", 0.0, 0.0, 0.3359], ["Ga", 0.1667, 0.3333, 0.3359], ["Ga", 0.3333, 0.6667, 0.3359], ["Ga", 0.3333, 0.1667, 0.3359], ["Ga", 0.5, 0.5, 0.3359], ["Ga", 0.6667, 0.8333, 0.3359], ["Ga", 0.5, 0.0, 0.3359], ["Ga", 0.6667, 0.3333, 0.3359], ["Ga", 0.8333, 0.6667, 0.3359], ["Ga", 0.8333, 0.1667, 0.3359], ["N", 0.1667, 0.6667, 0.3238], ["N", 0.3333, 1.0, 0.3238], ["N", 0.1667, 0.1667, 0.3238], ["N", 0.3333, 0.5, 0.3238], ["N", 0.5, 0.8333, 0.3238], ["N", 0.5, 0.3333, 0.3238], ["N", 0.6667, 0.6667, 0.3238], ["N", 0.8333, 1.0, 0.3238], ["N", 0.6667, 0.1667, 0.3238], ["N", 0.8333, 0.5, 0.3238], ["N", 0.0, 0.8333, 0.3238], ["N", 1.0, 0.3333, 0.3238], ["H", 0.3333, 1.0, 0.3044], ["H", 0.1667, 0.1667, 0.3044], ["H", 0.3333, 0.5, 0.3044], ["H", 0.5, 0.8333, 0.3044], ["H", 0.6667, 0.6667, 0.3044], ["H", 0.6667, 0.1667, 0.3044], ["H", 0.8333, 0.5, 0.3044], ["H", 0.0, 0.8333, 0.3044], ["H", 1.0, 0.3333, 0.3044], ["Ga", 0.9984, 0.5049, 0.0016], ["Ga", 0.164, 0.8341, 0.999], ["Ga", 0.0019, 0.003, 0.0005], ["Ga", 0.1654, 0.3366, 0.0004], ["Ga", 0.3302, 0.6696, 0.9988], ["Ga", 0.3325, 0.1725, 0.9998], ["Ga", 0.5008, 0.5038, 0.0], ["Ga", 0.6638, 0.8353, 0.0015], ["Ga", 0.5003, 0.0024, 0.0014], ["Ga", 0.663, 0.3362, 0.0007], ["Ga", 0.8332, 0.6727, 0.9999], ["Ga", 0.8308, 0.1734, 0.9988], ["N", 0.1661, 0.6707, 0.0125], ["N", 0.3301, 0.0026, 0.0109], ["N", 0.1662, 0.1702, 0.0125], ["N", 0.3325, 0.5038, 0.0113], ["N", 0.4959, 0.833, 0.0131], ["N", 0.4973, 0.3358, 0.0132], ["N", 0.6666, 0.6695, 0.013], ["N", 0.8342, 0.0063, 0.0107], ["N", 0.6657, 0.1702, 0.0127], ["N", 0.8307, 0.5045, 0.0124], ["N", 0.0009, 0.8368, 0.0124], ["N", 0.9985, 0.3366, 0.0122], ["Ga", 0.1673, 0.6677, 0.0494], ["Ga", 0.3325, 0.0003, 0.0488], ["Ga", 0.1672, 0.1672, 0.0494], ["Ga", 0.3337, 0.501, 0.0489], ["Ga", 0.4989, 0.8326, 0.0496], ["Ga", 0.4997, 0.3336, 0.0496], ["Ga", 0.6668, 0.6665, 0.0496], ["Ga", 0.8337, 0.0013, 0.0489], ["Ga", 0.6669, 0.1673, 0.0495], ["Ga", 0.8327, 0.5008, 0.0494], ["Ga", 0.0003, 0.8334, 0.0493], ["Ga", 0.9997, 0.3334, 0.0493], ["N", 0.0, 0.5, 0.0615], ["N", 0.1667, 0.8333, 0.0615], ["N", 0.0, 0.0, 0.0615], ["N", 0.1667, 0.3333, 0.0615], ["N", 0.3333, 0.6667, 0.0615], ["N", 0.3333, 0.1667, 0.0615], ["N", 0.5, 0.5, 0.0615], ["N", 0.6667, 0.8333, 0.0615], ["N", 0.5, 0.0, 0.0615], ["N", 0.6667, 0.3333, 0.0615], ["N", 0.8333, 0.6667, 0.0615], ["N", 0.8333, 0.1667, 0.0615], ["Ga", 0.0, 0.5, 0.0988], ["Ga", 0.1667, 0.8333, 0.0988], ["Ga", 0.0, 0.0, 0.0988], ["Ga", 0.1667, 0.3333, 0.0988], ["Ga", 0.3333, 0.6667, 0.0988], ["Ga", 0.3333, 0.1667, 0.0988], ["Ga", 0.5, 0.5, 0.0988], ["Ga", 0.6667, 0.8333, 0.0988], ["Ga", 0.5, 0.0, 0.0988], ["Ga", 0.6667, 0.3333, 0.0988], ["Ga", 0.8333, 0.6667, 0.0988], ["Ga", 0.8333, 0.1667, 0.0988], ["N", 0.1667, 0.6667, 0.1109], ["N", 0.3333, 1.0, 0.1109], ["N", 0.1667, 0.1667, 0.1109], ["N", 0.3333, 0.5, 0.1109], ["N", 0.5, 0.8333, 0.1109], ["N", 0.5, 0.3333, 0.1109], ["N", 0.6667, 0.6667, 0.1109], ["N", 0.8333, 1.0, 0.1109], ["N", 0.6667, 0.1667, 0.1109], ["N", 0.8333, 0.5, 0.1109], ["N", 0.0, 0.8333, 0.1109], ["N", 1.0, 0.3333, 0.1109], ["Ga", 0.1667, 0.6667, 0.1481], ["Ga", 0.3333, 1.0, 0.1481], ["Ga", 0.1667, 0.1667, 0.1481], ["Ga", 0.3333, 0.5, 0.1481], ["Ga", 0.5, 0.8333, 0.1481], ["Ga", 0.5, 0.3333, 0.1481], ["Ga", 0.6667, 0.6667, 0.1481], ["Ga", 0.8333, 1.0, 0.1481], ["Ga", 0.6667, 0.1667, 0.1481], ["Ga", 0.8333, 0.5, 0.1481], ["Ga", 0.0, 0.8333, 0.1481], ["Ga", 1.0, 0.3333, 0.1481], ["N", 0.0, 0.5, 0.1603], ["N", 0.1667, 0.8333, 0.1603], ["N", 0.0, 0.0, 0.1603], ["N", 0.1667, 0.3333, 0.1603], ["N", 0.3333, 0.6667, 0.1603], ["N", 0.3333, 0.1667, 0.1603], ["N", 0.5, 0.5, 0.1603], ["N", 0.6667, 0.8333, 0.1603], ["N", 0.5, 0.0, 0.1603], ["N", 0.6667, 0.3333, 0.1603], ["N", 0.8333, 0.6667, 0.1603], ["N", 0.8333, 0.1667, 0.1603], ["Ga", 0.0, 0.5, 0.1975], ["Ga", 0.1667, 0.8333, 0.1975], ["Ga", 0.0, 0.0, 0.1975], ["Ga", 0.1667, 0.3333, 0.1975], ["Ga", 0.3333, 0.6667, 0.1975], ["Ga", 0.3333, 0.1667, 0.1975], ["Ga", 0.5, 0.5, 0.1975], ["Ga", 0.6667, 0.8333, 0.1975], ["Ga", 0.5, 0.0, 0.1975], ["Ga", 0.6667, 0.3333, 0.1975], ["Ga", 0.8333, 0.6667, 0.1975], ["Ga", 0.8333, 0.1667, 0.1975], ["N", 0.1667, 0.6667, 0.2097], ["N", 0.3333, 1.0, 0.2097], ["N", 0.1667, 0.1667, 0.2097], ["N", 0.3333, 0.5, 0.2097], ["N", 0.5, 0.8333, 0.2097], ["N", 0.5, 0.3333, 0.2097], ["N", 0.6667, 0.6667, 0.2097], ["N", 0.8333, 1.0, 0.2097], ["N", 0.6667, 0.1667, 0.2097], ["N", 0.8333, 0.5, 0.2097], ["N", 0.0, 0.8333, 0.2097], ["N", 1.0, 0.3333, 0.2097], ["H", 0.3333, 1.0, 0.2291], ["H", 0.1667, 0.1667, 0.2291], ["H", 0.3333, 0.5, 0.2291], ["H", 0.5, 0.8333, 0.2291], ["H", 0.6667, 0.6667, 0.2291], ["H", 0.6667, 0.1667, 0.2291], ["H", 0.8333, 0.5, 0.2291], ["H", 0.0, 0.8333, 0.2291], ["H", 1.0, 0.3333, 0.2291], ["O", 0.2311, 0.0727, 0.5654], ["O", 0.201, 0.8212, 0.5666], ["O", 0.8417, 0.7215, 0.9654], ["O", 0.6827, 0.8136, 0.8839], ["O", 0.6355, 0.81, 0.9671], ["O", 0.2249, 0.6536, 0.8236], ["Nb", 0.1312, 0.4867, 0.5825], ["O", 0.5429, 0.0752, 0.7706], ["O", 0.349, 0.2128, 0.9648], ["O", 0.711, 0.3057, 0.9159], ["Nb", 0.3269, 0.7852, 0.8874], ["N", 0.85, 0.959, 0.8293], ["Nb", 0.4437, 0.108, 0.8541], ["O", 0.9702, 0.5522, 0.8261], ["N", 0.3059, 0.9288, 0.8258], ["Nb", 0.9942, 0.7257, 0.6749], ["Nb", 0.8108, 0.9728, 0.5876], ["O", 0.1399, 0.3426, 0.568], ["Nb", 0.482, 0.8445, 0.9441], ["Nb", 0.1086, 0.72, 0.7603], ["Nb", 0.117, 0.1776, 0.9416], ["O", 0.5132, 0.0842, 0.5662], ["O", 0.1446, 0.3108, 0.9655], ["O", 0.6591, 0.8704, 0.5674], ["O", 0.3973, 0.9699, 0.7236], ["O", 0.9661, 0.0014, 0.8797], ["O", 0.0468, 0.449, 0.8682], ["O", 0.5456, 0.8689, 0.7462], ["O", 0.0839, 0.0771, 0.7999], ["Nb", 0.6538, 0.8433, 0.8199], ["O", 0.5231, 0.1634, 0.8214], ["O", 0.1304, 0.807, 0.9632], ["O", 0.3393, 0.009, 0.6046], ["O", 0.8068, 0.1057, 0.8762], ["O", 0.8227, 0.1087, 0.612], ["O", 0.5549, 0.275, 0.8711], ["Si", 0.5003, 0.3386, 0.9539], ["Nb", 0.1258, 0.7726, 0.8324], ["Nb", 0.6309, 0.4237, 0.8979], ["O", 0.9416, 0.5613, 0.6855], ["O", 0.4888, 0.3238, 0.9229], ["O", 0.9332, 0.9043, 0.7612], ["Nb", 0.8032, 0.2534, 0.596], ["O", 0.042, 0.012, 0.9654], ["O", 0.8229, 0.1704, 0.5664], ["O", 0.204, 0.4323, 0.811], ["O", 0.9069, 0.7949, 0.6976], ["O", 0.6216, 0.9994, 0.8233], ["Nb", 0.8065, 0.3459, 0.9461], ["Nb", 0.9566, 0.9057, 0.8], ["O", 0.4578, 0.9699, 0.8717], ["Nb", 0.5938, 0.7409, 0.7608], ["O", 0.4669, 0.7881, 0.7997], ["Si", 0.6215, 0.4263, 0.5853], ["O", 0.9121, 0.6319, 0.7508], ["O", 0.9597, 0.0137, 0.5678], ["Nb", 0.9274, 0.1211, 0.8499], ["Nb", 0.9943, 0.8426, 0.94], ["O", 0.2251, 0.2688, 0.9113], ["N", 0.6499, 0.3391, 0.9647], ["Nb", 0.913, 0.7859, 0.7348], ["O", 0.6924, 0.7064, 0.7373], ["O", 0.5065, 0.9809, 0.9671], ["Nb", 0.7909, 0.9765, 0.9041], ["Si", 0.236, 0.8505, 0.7158], ["Si", 0.5539, 0.6699, 0.8724], ["O", 0.7092, 0.5711, 0.9225], ["Nb", 0.6448, 0.6666, 0.945], ["N", 0.1463, 0.7408, 0.87], ["O", 0.1194, 0.0108, 0.9204], ["O", 0.5525, 0.5284, 0.8809], ["O", 0.6544, 0.9762, 0.9228], ["N", 0.3034, 0.6792, 0.9627], ["O", 0.8667, 0.6935, 0.5698], ["O", 0.0717, 0.7932, 0.7907], ["N", 0.7189, 0.8002, 0.7897], ["O", 0.5699, 0.5089, 0.5673], ["O", 0.1428, 0.5713, 0.7736], ["Nb", 0.1542, 0.1297, 0.8855], ["O", 0.0674, 0.874, 0.6013], ["O", 0.4828, 0.2799, 0.5934], ["O", 0.9528, 0.1317, 0.9252], ["O", 0.2991, 0.6308, 0.5705], ["O", 0.2728, 0.0893, 0.8668], ["O", 0.7942, 0.8297, 0.6102], ["O", 0.9979, 0.8343, 0.8325], ["O", 0.4236, 0.5793, 0.77], ["O", 0.9317, 0.2616, 0.8279], ["O", 0.1242, 0.232, 0.8594], ["O", 0.0069, 0.5015, 0.5632], ["O", 0.9887, 0.5168, 0.9664], ["O", 0.1959, 0.6167, 0.9084], ["Nb", 0.2924, 0.5963, 0.793], ["Nb", 0.0063, 0.566, 0.8898], ["N", 0.3544, 0.8553, 0.9213], ["O", 0.5756, 0.6852, 0.8415], ["O", 0.1908, 0.8397, 0.6861], ["O", 0.5188, 0.6945, 0.9266], ["O", 0.9722, 0.4729, 0.9229], ["Nb", 0.0602, 0.4565, 0.8326], ["Nb", 0.4679, 0.9857, 0.8036], ["Nb", 0.8788, 0.721, 0.6052], ["O", 0.6254, 0.1784, 0.6112], ["O", 0.213, 0.7082, 0.7296], ["O", 0.9735, 0.3988, 0.6092], ["O", 0.9382, 0.7075, 0.64], ["N", 0.5242, 0.4987, 0.9641], ["N", 0.1168, 0.8668, 0.7345], ["Nb", 0.1461, 0.6529, 0.9434], ["O", 0.3236, 0.8607, 0.7715], ["O", 0.4133, 0.6823, 0.8764], ["O", 0.824, 0.211, 0.9642], ["O", 0.7231, 0.5248, 0.6079], ["Si", 0.4535, 0.9462, 0.7508], ["Si", 0.2088, 0.9452, 0.5842], ["Si", 0.4847, 0.1329, 0.5935], ["O", 0.8363, 0.8516, 0.9261], ["O", 0.7168, 0.3651, 0.5703], ["O", 0.8251, 0.5175, 0.8822], ["O", 0.0252, 0.7218, 0.9196]]}, "structure_after_r2scan": {"lattice_angstrom": [[9.567, 5.524, 0.0], [-9.567, 5.524, 0.0], [0.0, 0.0, 52.596]], "sites_fractional": [["Ga", 0.999, 0.5016, 0.5292], ["Ga", 0.1711, 0.8323, 0.533], ["Ga", 0.0027, 0.0028, 0.5335], ["Ga", 0.1681, 0.334, 0.5322], ["Ga", 0.3323, 0.667, 0.535], ["Ga", 0.3241, 0.1544, 0.5349], ["Ga", 0.5081, 0.4989, 0.5346], ["Ga", 0.665, 0.836, 0.5326], ["Ga", 0.5001, 0.0088, 0.5344], ["Ga", 0.671, 0.3323, 0.5346], ["Ga", 0.8378, 0.6709, 0.5349], ["Ga", 0.8347, 0.1675, 0.531], ["N", 0.1697, 0.6661, 0.5202], ["N", 0.3343, 0.9991, 0.5202], ["N", 0.1665, 0.1687, 0.5211], ["N", 0.3402, 0.5022, 0.5227], ["N", 0.4964, 0.8365, 0.5228], ["N", 0.4974, 0.325, 0.5231], ["N", 0.6704, 0.6708, 0.5219], ["N", 0.8338, 0.0002, 0.5205], ["N", 0.6696, 0.1692, 0.5206], ["N", 0.8312, 0.5028, 0.5209], ["N", 0.004, 0.8367, 0.5218], ["N", 0.0017, 0.3336, 0.52], ["Ga", 0.1684, 0.6679, 0.4836], ["Ga", 0.3338, 0.0003, 0.484], ["Ga", 0.1669, 0.1666, 0.4841], ["Ga", 0.335, 0.501, 0.4848], ["Ga", 0.4987, 0.8341, 0.4848], ["Ga", 0.4991, 0.3312, 0.4852], ["Ga", 0.6676, 0.6672, 0.4846], ["Ga", 0.8336, 0.9997, 0.4837], ["Ga", 0.6663, 0.1671, 0.4839], ["Ga", 0.8317, 0.5005, 0.4839], ["Ga", 0.0005, 0.8337, 0.4846], ["Ga", 0.0003, 0.3328, 0.4832], ["N", 0.0, 0.5, 0.4719], ["N", 0.1667, 0.8333, 0.4719], ["N", 0.0, 0.0, 0.4719], ["N", 0.1667, 0.3333, 0.4719], ["N", 0.3333, 0.6667, 0.4719], ["N", 0.3333, 0.1667, 0.4719], ["N", 0.5, 0.5, 0.4719], ["N", 0.6667, 0.8333, 0.4719], ["N", 0.5, 0.0, 0.4719], ["N", 0.6667, 0.3333, 0.4719], ["N", 0.8333, 0.6667, 0.4719], ["N", 0.8333, 0.1667, 0.4719], ["Ga", 0.0, 0.5, 0.4347], ["Ga", 0.1667, 0.8333, 0.4347], ["Ga", 0.0, 0.0, 0.4347], ["Ga", 0.1667, 0.3333, 0.4347], ["Ga", 0.3333, 0.6667, 0.4347], ["Ga", 0.3333, 0.1667, 0.4347], ["Ga", 0.5, 0.5, 0.4347], ["Ga", 0.6667, 0.8333, 0.4347], ["Ga", 0.5, 0.0, 0.4347], ["Ga", 0.6667, 0.3333, 0.4347], ["Ga", 0.8333, 0.6667, 0.4347], ["Ga", 0.8333, 0.1667, 0.4347], ["N", 0.1667, 0.6667, 0.4225], ["N", 0.3333, 1.0, 0.4225], ["N", 0.1667, 0.1667, 0.4225], ["N", 0.3333, 0.5, 0.4225], ["N", 0.5, 0.8333, 0.4225], ["N", 0.5, 0.3333, 0.4225], ["N", 0.6667, 0.6667, 0.4225], ["N", 0.8333, 1.0, 0.4225], ["N", 0.6667, 0.1667, 0.4225], ["N", 0.8333, 0.5, 0.4225], ["N", 0.0, 0.8333, 0.4225], ["N", 1.0, 0.3333, 0.4225], ["Ga", 0.1667, 0.6667, 0.3853], ["Ga", 0.3333, 1.0, 0.3853], ["Ga", 0.1667, 0.1667, 0.3853], ["Ga", 0.3333, 0.5, 0.3853], ["Ga", 0.5, 0.8333, 0.3853], ["Ga", 0.5, 0.3333, 0.3853], ["Ga", 0.6667, 0.6667, 0.3853], ["Ga", 0.8333, 1.0, 0.3853], ["Ga", 0.6667, 0.1667, 0.3853], ["Ga", 0.8333, 0.5, 0.3853], ["Ga", 0.0, 0.8333, 0.3853], ["Ga", 1.0, 0.3333, 0.3853], ["N", 0.0, 0.5, 0.3731], ["N", 0.1667, 0.8333, 0.3731], ["N", 0.0, 0.0, 0.3731], ["N", 0.1667, 0.3333, 0.3731], ["N", 0.3333, 0.6667, 0.3731], ["N", 0.3333, 0.1667, 0.3731], ["N", 0.5, 0.5, 0.3731], ["N", 0.6667, 0.8333, 0.3731], ["N", 0.5, 0.0, 0.3731], ["N", 0.6667, 0.3333, 0.3731], ["N", 0.8333, 0.6667, 0.3731], ["N", 0.8333, 0.1667, 0.3731], ["Ga", 0.0, 0.5, 0.3359], ["Ga", 0.1667, 0.8333, 0.3359], ["Ga", 0.0, 0.0, 0.3359], ["Ga", 0.1667, 0.3333, 0.3359], ["Ga", 0.3333, 0.6667, 0.3359], ["Ga", 0.3333, 0.1667, 0.3359], ["Ga", 0.5, 0.5, 0.3359], ["Ga", 0.6667, 0.8333, 0.3359], ["Ga", 0.5, 0.0, 0.3359], ["Ga", 0.6667, 0.3333, 0.3359], ["Ga", 0.8333, 0.6667, 0.3359], ["Ga", 0.8333, 0.1667, 0.3359], ["N", 0.1667, 0.6667, 0.3238], ["N", 0.3333, 1.0, 0.3238], ["N", 0.1667, 0.1667, 0.3238], ["N", 0.3333, 0.5, 0.3238], ["N", 0.5, 0.8333, 0.3238], ["N", 0.5, 0.3333, 0.3238], ["N", 0.6667, 0.6667, 0.3238], ["N", 0.8333, 1.0, 0.3238], ["N", 0.6667, 0.1667, 0.3238], ["N", 0.8333, 0.5, 0.3238], ["N", 0.0, 0.8333, 0.3238], ["N", 1.0, 0.3333, 0.3238], ["H", 0.3333, 1.0, 0.3044], ["H", 0.1667, 0.1667, 0.3044], ["H", 0.3333, 0.5, 0.3044], ["H", 0.5, 0.8333, 0.3044], ["H", 0.6667, 0.6667, 0.3044], ["H", 0.6667, 0.1667, 0.3044], ["H", 0.8333, 0.5, 0.3044], ["H", 0.0, 0.8333, 0.3044], ["H", 1.0, 0.3333, 0.3044], ["Ga", 0.999, 0.5019, 0.0016], ["Ga", 0.1638, 0.8301, 0.9989], ["Ga", 0.0028, 0.9996, 0.0], ["Ga", 0.1649, 0.3316, 0.9997], ["Ga", 0.3305, 0.6651, 0.999], ["Ga", 0.3331, 0.1686, 0.9999], ["Ga", 0.5013, 0.4989, 0.9997], ["Ga", 0.664, 0.8308, 0.0011], ["Ga", 0.5008, 0.9984, 0.001], ["Ga", 0.6638, 0.3323, 0.0009], ["Ga", 0.8333, 0.6689, 1.0], ["Ga", 0.8314, 0.1692, 0.9992], ["N", 0.1665, 0.6678, 0.0125], ["N", 0.3308, 0.9987, 0.0108], ["N", 0.1664, 0.1666, 0.0124], ["N", 0.3325, 0.4989, 0.0111], ["N", 0.4968, 0.8294, 0.013], ["N", 0.4981, 0.3322, 0.0133], ["N", 0.6666, 0.6656, 0.0129], ["N", 0.8345, 0.0019, 0.0106], ["N", 0.6658, 0.1657, 0.0127], ["N", 0.8315, 0.5015, 0.0124], ["N", 0.0012, 0.8337, 0.0123], ["N", 0.9997, 0.3337, 0.012], ["Ga", 0.1673, 0.6674, 0.0494], ["Ga", 0.3326, 0.9998, 0.0487], ["Ga", 0.167, 0.1669, 0.0493], ["Ga", 0.3335, 0.5002, 0.0487], ["Ga", 0.4991, 0.8323, 0.0495], ["Ga", 0.4997, 0.3334, 0.0496], ["Ga", 0.6666, 0.666, 0.0495], ["Ga", 0.8337, 0.0007, 0.0488], ["Ga", 0.6667, 0.1666, 0.0495], ["Ga", 0.8328, 0.5006, 0.0494], ["Ga", 0.0003, 0.8332, 0.0492], ["Ga", 0.0001, 0.3332, 0.0492], ["N", 0.0, 0.5, 0.0615], ["N", 0.1667, 0.8333, 0.0615], ["N", 0.0, 0.0, 0.0615], ["N", 0.1667, 0.3333, 0.0615], ["N", 0.3333, 0.6667, 0.0615], ["N", 0.3333, 0.1667, 0.0615], ["N", 0.5, 0.5, 0.0615], ["N", 0.6667, 0.8333, 0.0615], ["N", 0.5, 0.0, 0.0615], ["N", 0.6667, 0.3333, 0.0615], ["N", 0.8333, 0.6667, 0.0615], ["N", 0.8333, 0.1667, 0.0615], ["Ga", 0.0, 0.5, 0.0988], ["Ga", 0.1667, 0.8333, 0.0988], ["Ga", 0.0, 0.0, 0.0988], ["Ga", 0.1667, 0.3333, 0.0988], ["Ga", 0.3333, 0.6667, 0.0988], ["Ga", 0.3333, 0.1667, 0.0988], ["Ga", 0.5, 0.5, 0.0988], ["Ga", 0.6667, 0.8333, 0.0988], ["Ga", 0.5, 0.0, 0.0988], ["Ga", 0.6667, 0.3333, 0.0988], ["Ga", 0.8333, 0.6667, 0.0988], ["Ga", 0.8333, 0.1667, 0.0988], ["N", 0.1667, 0.6667, 0.1109], ["N", 0.3333, 1.0, 0.1109], ["N", 0.1667, 0.1667, 0.1109], ["N", 0.3333, 0.5, 0.1109], ["N", 0.5, 0.8333, 0.1109], ["N", 0.5, 0.3333, 0.1109], ["N", 0.6667, 0.6667, 0.1109], ["N", 0.8333, 1.0, 0.1109], ["N", 0.6667, 0.1667, 0.1109], ["N", 0.8333, 0.5, 0.1109], ["N", 0.0, 0.8333, 0.1109], ["N", 1.0, 0.3333, 0.1109], ["Ga", 0.1667, 0.6667, 0.1481], ["Ga", 0.3333, 1.0, 0.1481], ["Ga", 0.1667, 0.1667, 0.1481], ["Ga", 0.3333, 0.5, 0.1481], ["Ga", 0.5, 0.8333, 0.1481], ["Ga", 0.5, 0.3333, 0.1481], ["Ga", 0.6667, 0.6667, 0.1481], ["Ga", 0.8333, 1.0, 0.1481], ["Ga", 0.6667, 0.1667, 0.1481], ["Ga", 0.8333, 0.5, 0.1481], ["Ga", 0.0, 0.8333, 0.1481], ["Ga", 1.0, 0.3333, 0.1481], ["N", 0.0, 0.5, 0.1603], ["N", 0.1667, 0.8333, 0.1603], ["N", 0.0, 0.0, 0.1603], ["N", 0.1667, 0.3333, 0.1603], ["N", 0.3333, 0.6667, 0.1603], ["N", 0.3333, 0.1667, 0.1603], ["N", 0.5, 0.5, 0.1603], ["N", 0.6667, 0.8333, 0.1603], ["N", 0.5, 0.0, 0.1603], ["N", 0.6667, 0.3333, 0.1603], ["N", 0.8333, 0.6667, 0.1603], ["N", 0.8333, 0.1667, 0.1603], ["Ga", 0.0, 0.5, 0.1975], ["Ga", 0.1667, 0.8333, 0.1975], ["Ga", 0.0, 0.0, 0.1975], ["Ga", 0.1667, 0.3333, 0.1975], ["Ga", 0.3333, 0.6667, 0.1975], ["Ga", 0.3333, 0.1667, 0.1975], ["Ga", 0.5, 0.5, 0.1975], ["Ga", 0.6667, 0.8333, 0.1975], ["Ga", 0.5, 0.0, 0.1975], ["Ga", 0.6667, 0.3333, 0.1975], ["Ga", 0.8333, 0.6667, 0.1975], ["Ga", 0.8333, 0.1667, 0.1975], ["N", 0.1667, 0.6667, 0.2097], ["N", 0.3333, 1.0, 0.2097], ["N", 0.1667, 0.1667, 0.2097], ["N", 0.3333, 0.5, 0.2097], ["N", 0.5, 0.8333, 0.2097], ["N", 0.5, 0.3333, 0.2097], ["N", 0.6667, 0.6667, 0.2097], ["N", 0.8333, 1.0, 0.2097], ["N", 0.6667, 0.1667, 0.2097], ["N", 0.8333, 0.5, 0.2097], ["N", 0.0, 0.8333, 0.2097], ["N", 1.0, 0.3333, 0.2097], ["H", 0.3333, 1.0, 0.2291], ["H", 0.1667, 0.1667, 0.2291], ["H", 0.3333, 0.5, 0.2291], ["H", 0.5, 0.8333, 0.2291], ["H", 0.6667, 0.6667, 0.2291], ["H", 0.6667, 0.1667, 0.2291], ["H", 0.8333, 0.5, 0.2291], ["H", 0.0, 0.8333, 0.2291], ["H", 1.0, 0.3333, 0.2291], ["O", 0.2373, 0.0782, 0.5656], ["O", 0.2059, 0.8259, 0.5666], ["O", 0.8417, 0.7083, 0.9652], ["O", 0.6818, 0.7883, 0.8846], ["O", 0.636, 0.7982, 0.9669], ["O", 0.2154, 0.6259, 0.8222], ["Nb", 0.1391, 0.4831, 0.5833], ["O", 0.5148, 0.0181, 0.7706], ["O", 0.3507, 0.2038, 0.9649], ["O", 0.7129, 0.2909, 0.9166], ["Nb", 0.3282, 0.7613, 0.8876], ["N", 0.8605, 0.9359, 0.8265], ["Nb", 0.4474, 0.0858, 0.855], ["O", 0.9656, 0.5208, 0.8285], ["N", 0.3057, 0.8975, 0.8255], ["Nb", 0.9862, 0.688, 0.6733], ["Nb", 0.8134, 0.972, 0.5877], ["O", 0.1473, 0.341, 0.5679], ["Nb", 0.4812, 0.8324, 0.944], ["Nb", 0.084, 0.6572, 0.7601], ["Nb", 0.1151, 0.1648, 0.9409], ["O", 0.5166, 0.0863, 0.5662], ["O", 0.1427, 0.298, 0.9648], ["O", 0.662, 0.8695, 0.5675], ["O", 0.3785, 0.9008, 0.7243], ["O", 0.9658, 0.978, 0.8792], ["O", 0.049, 0.4219, 0.869], ["O", 0.5458, 0.8265, 0.7468], ["O", 0.0974, 0.0362, 0.7962], ["Nb", 0.6598, 0.8112, 0.8192], ["O", 0.5305, 0.1282, 0.823], ["O", 0.131, 0.7975, 0.9633], ["O", 0.3444, 0.0113, 0.6046], ["O", 0.8018, 0.075, 0.8744], ["O", 0.8235, 0.1062, 0.6124], ["O", 0.5528, 0.2517, 0.8722], ["Si", 0.5023, 0.3281, 0.9541], ["Nb", 0.125, 0.7435, 0.8325], ["Nb", 0.633, 0.4055, 0.8984], ["O", 0.92, 0.5167, 0.681], ["O", 0.4903, 0.3083, 0.9232], ["O", 0.923, 0.865, 0.7591], ["Nb", 0.8096, 0.2526, 0.5967], ["O", 0.0415, 0.0018, 0.965], ["O", 0.8258, 0.1699, 0.5667], ["O", 0.2122, 0.4119, 0.8123], ["O", 0.9026, 0.7561, 0.697], ["O", 0.6329, 0.9708, 0.8226], ["Nb", 0.8085, 0.3354, 0.9467], ["Nb", 0.9611, 0.8706, 0.7981], ["O", 0.4605, 0.9467, 0.8723], ["Nb", 0.5909, 0.6942, 0.7602], ["O", 0.4662, 0.7544, 0.8025], ["Si", 0.6245, 0.4279, 0.5851], ["O", 0.8918, 0.5831, 0.7509], ["O", 0.9617, 0.0131, 0.5678], ["Nb", 0.9281, 0.0915, 0.8488], ["Nb", 0.9969, 0.828, 0.9401], ["O", 0.2243, 0.2503, 0.9103], ["N", 0.6515, 0.3288, 0.965], ["Nb", 0.9053, 0.743, 0.734], ["O", 0.6825, 0.6544, 0.7363], ["O", 0.505, 0.9691, 0.9669], ["Nb", 0.7899, 0.9567, 0.9034], ["Si", 0.2171, 0.7851, 0.716], ["Si", 0.5544, 0.6461, 0.8725], ["O", 0.7091, 0.5567, 0.9225], ["Nb", 0.6453, 0.6553, 0.9445], ["N", 0.1509, 0.717, 0.8702], ["O", 0.1188, 0.9957, 0.9202], ["O", 0.5487, 0.5035, 0.8814], ["O", 0.6532, 0.9583, 0.922], ["N", 0.3027, 0.6653, 0.9629], ["O", 0.8714, 0.6933, 0.5694], ["O", 0.0582, 0.7464, 0.7899], ["N", 0.7135, 0.7544, 0.7892], ["O", 0.5696, 0.5084, 0.5672], ["O", 0.1178, 0.513, 0.7746], ["Nb", 0.1551, 0.1078, 0.8851], ["O", 0.0714, 0.8792, 0.601], ["O", 0.4867, 0.2821, 0.5938], ["O", 0.9507, 0.1155, 0.9242], ["O", 0.3016, 0.6308, 0.5704], ["O", 0.2707, 0.0612, 0.867], ["O", 0.7995, 0.8299, 0.6101], ["O", 0.9986, 0.8057, 0.8316], ["O", 0.4147, 0.5449, 0.7699], ["O", 0.9337, 0.2348, 0.8273], ["O", 0.1243, 0.2059, 0.858], ["O", 0.0121, 0.496, 0.5641], ["O", 0.9889, 0.5081, 0.9664], ["O", 0.1985, 0.596, 0.9086], ["Nb", 0.2855, 0.5681, 0.7922], ["Nb", 0.0076, 0.5426, 0.8896], ["N", 0.3504, 0.8373, 0.9215], ["O", 0.5871, 0.6602, 0.842], ["O", 0.1787, 0.782, 0.6861], ["O", 0.5149, 0.6794, 0.9266], ["O", 0.9755, 0.4571, 0.923], ["Nb", 0.0595, 0.4274, 0.8333], ["Nb", 0.469, 0.9463, 0.805], ["Nb", 0.885, 0.7213, 0.6048], ["O", 0.6307, 0.1818, 0.6113], ["O", 0.1823, 0.6374, 0.729], ["O", 0.982, 0.3952, 0.6096], ["O", 0.9472, 0.6939, 0.638], ["N", 0.5261, 0.4887, 0.964], ["N", 0.1064, 0.8122, 0.7351], ["Nb", 0.1491, 0.64, 0.943], ["O", 0.3093, 0.7816, 0.7717], ["O", 0.4133, 0.6585, 0.8752], ["O", 0.8264, 0.2005, 0.9645], ["O", 0.7253, 0.527, 0.6076], ["Si", 0.4359, 0.8829, 0.7516], ["Si", 0.2136, 0.9497, 0.5842], ["Si", 0.49, 0.1359, 0.5936], ["O", 0.8372, 0.8371, 0.9261], ["O", 0.7184, 0.3668, 0.57], ["O", 0.8267, 0.4969, 0.8824], ["O", 0.0264, 0.7072, 0.9194]]}, "definitions": "The barrier for holes is the channel's valence edge less the insulator's, and that for electrons is the insulator's conduction edge less the channel's. By our own rule, the glass's valence edge passes over one filled level for every 20 anions, which in oxides usually puts it 0.2 to 0.7 eV under the highest, and with nitrogen can put it further. Its conduction edge passes over up to as many empty levels that are spread over fewer than ten atoms.", "run_times": ["r²SCAN and HSE06 on the channel's crystal (4 atoms): 11 s on 16 vCPUs (Intel Xeon).", "melt, quench and vibrations of the glass with PET-MAD, 6 runs (102 atoms): 1,861 to 2,656 s each on 4 vCPUs (AMD EPYC).", "r²SCAN relaxation of the glass in the DFT code, 5 runs (102 atoms): 194 to 635 s each on 16 vCPUs (AMD EPYC).", "levels of the glass in the DFT code, once with HSE06 and twice with dielectric-dependent PBE0, 5 runs (102 atoms): 323 to 523 s each on 16 vCPUs (AMD EPYC).", "r²SCAN relaxation of the glass in the DFT code, with no result: 286 s on 16 vCPUs (AMD EPYC).", "melt and quench of the insulator on the channel with PET-MAD, 10 runs (288 atoms): 863 to 3,225 s each on 16 vCPUs (AMD EPYC, Intel Xeon).", "r²SCAN relaxation of the stack in the DFT code, 10 runs (378 atoms): 411 to 920 s each on 16 vCPUs (AMD EPYC, Intel Xeon)."]}